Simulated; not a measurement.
{"formula": "SnTeO4", "space_group": "Pnc2", "property": "band gap", "method": {"name": "HSE06, without phonons or spin–orbit coupling, but for the values that name the coupling", "program": "dft", "known_error": "In our tests on 31 oxides and halides of Zn, Cd, Ga, In, Ge, Sn or Sb, HSE06's gap was nearly always narrower than the measured one, by 0.55 eV on average."}, "notes": ["The change that spin–orbit coupling makes to the gap is from HSE06 made self-consistent with it.", "Coordinates of k are in the reciprocal axes of the conventional cell."], "values": {"band_gap_eV": 2.94, "gap_type": "indirect", "valence_top_at": "Γ", "conduction_bottom_at": "zone-boundary point k = (0.5, 0, 0)", "least_direct_gap_eV": 3.12, "least_direct_gap_at": "zone-boundary point k = (0.5, 0, 0)", "band_gap_with_spin_orbit_eV": 2.89, "least_direct_gap_with_spin_orbit_eV": 3.08}, "structure": {"cell": {"a": 5.33, "b": 5.251, "c": 5.706}, "sites": [["Sn", "2a", 0, 0, 0], ["Te", "2b", 0.5, 0, 0.3331], ["O", "4c", 0.165, 0.2403, 0.2724], ["O", "4c", 0.3206, 0.6827, 0.5883]], "relaxed_in": "r²SCAN", "starting_structure": "a calculated one from the Alexandria database"}, "ground_state": {"method": "r²SCAN", "program": "dft", "energy_above_hull_meV_per_atom": 119, "band_gap_eV": 2.23, "band_gap_with_spin_orbit_eV": 2.19, "magnetic_order": "none"}, "run_times": {"this_property": ["HSE06 single point with band energies, 2 runs (12 atoms): 12 s (36 k-points, bands at 1 k-point) and 17 s (54 k-points, bands at 3 k-points) on 16 vCPUs (AMD EPYC).", "HSE06+SOC single point with band energies (12 atoms, 36 k-points, bands at 1 k-point): 58 s on 16 vCPUs (AMD EPYC).", "Together these used 23 vCPU-minutes."]}}